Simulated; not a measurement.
{"material": "amorphous Ti₀.₇Y₀.₃O₁.₈₅ on GaN", "family": "amorphous insulators on GaN and silicon carbide", "design": {"channel": "GaN", "host": "Ti", "guest": "Y", "share": 0.3, "nitrogen": 0}, "what": "one periodic stack of amorphous Ti₀.₇Y₀.₃O₁.₈₅ and GaN(0001), with two interfaces", "formula": "Ga120Ti28Y12H18N120O83", "method": "Quenched from the melt with the learned potential PET-MAD, and partly relaxed in r²SCAN with the channel's inner planes held. The barriers use this stack's line-up, HSE06 edges for the channel, and dielectric-dependent PBE0 edges for the vibrating glass. The channel is two mirrored halves, whose backs are capped with hydrogen and face each other across a gap.", "check_against_measurements": {"summary": "Barriers for holes were compared with 18 photoemission values from three groups, mostly of simple oxides on GaN. A change of insulator within one group's values was 0.63 eV off, against 1.03 eV for predicting no change, but among the metal oxides alone it was hardly better than predicting no change. Barriers for electrons failed the same check (1.6 eV off, no better than no change), and oxynitrides, the interface's own dipole and the other properties are unchecked.", "properties": {"barrier for holes": {"bar": "missed, with an error in a change of 0.63 eV, where 0.5 was allowed and predicting no change gives 1.03", "least_change_taken_as_resolved": "0.65 eV"}}, "failed": {"barrier for electrons": "an error in a change of 1.63 eV, against a bar of 0.50 and 1.60 for predicting no change"}}, "known_limit": "Against 12 measured cases on GaN and SiC, ten of this method's conduction edges were within about 0.8 eV, as often high as low. MgO's was about 3 eV too low, and that of an oxide of Al and Ti 1.5 eV too high. So a change in the barrier for electrons between insulators was no better than predicting none.", "caveats": ["By our own rule, a cell is partly crystallised if its cations' strongest Bragg peak is over half a perfect crystal's. Glassy ones have 0.15 to 0.4 of it, and some lie between.", "The hybrid's gaps of these glasses can miss those of real films by about 2 eV either way. Silica's is 9.9 eV against a measured 8.9 (Afanas'ev and Stesmans, 2000), and MgO's barriers on GaN are 2.3 eV for holes and 0.1 for electrons, against a measured 1.2 and 2.8 (Supardan and colleagues, 2019)."], "against_photoemission": "This very pair wasn't compared. In the check's TiO₂ on GaN, the insulator's conduction edge over the channel's valence edge is 0.53 eV above one group's measured value, and the barrier for holes is 0.34 eV above one group's measured value. This design may miss by another amount.", "quench_ps": 13.8, "partly_crystallised": false, "strongest_bragg_peak_of_the_cations": 0.221, "barriers_ev": {"electrons": 0.643, "holes": 1.109}, "r2scan_gap_at_one_k_point_ev": 2.071, "largest_force_left_ev_angstrom": 0.073, "structure_from_learned_potential": {"lattice_angstrom": [[9.567, 5.524, 0.0], [-9.567, 5.524, 0.0], [0.0, 0.0, 47.033]], "sites_fractional": [["Ga", 0.0067, 0.5055, 0.5953], ["Ga", 0.1691, 0.836, 0.5969], ["Ga", 0.0013, 0.0075, 0.5971], ["Ga", 0.1706, 0.3388, 0.5956], ["Ga", 0.3369, 0.6725, 0.5973], ["Ga", 0.3368, 0.1699, 0.5982], ["Ga", 0.5017, 0.5094, 0.5972], ["Ga", 0.6711, 0.8352, 0.5975], ["Ga", 0.5098, 0.0095, 0.5983], ["Ga", 0.6674, 0.3392, 0.596], ["Ga", 0.8355, 0.6698, 0.5954], ["Ga", 0.8369, 0.1752, 0.5936], ["N", 0.1725, 0.6732, 0.5822], ["N", 0.3375, 0.0028, 0.5839], ["N", 0.1688, 0.1702, 0.5838], ["N", 0.3346, 0.5056, 0.5826], ["N", 0.5053, 0.8384, 0.5844], ["N", 0.4992, 0.3395, 0.5831], ["N", 0.6703, 0.6703, 0.5823], ["N", 0.8342, 0.0042, 0.583], ["N", 0.6698, 0.1736, 0.5819], ["N", 0.8388, 0.5048, 0.5828], ["N", 0.0037, 0.8412, 0.5834], ["N", 0.006, 0.3402, 0.5814], ["Ga", 0.168, 0.6678, 0.5412], ["Ga", 0.3342, 0.0005, 0.5422], ["Ga", 0.1673, 0.1669, 0.5418], ["Ga", 0.3338, 0.501, 0.5414], ["Ga", 0.5007, 0.8342, 0.5423], ["Ga", 0.4994, 0.3341, 0.5419], ["Ga", 0.6666, 0.6667, 0.5413], ["Ga", 0.8332, 0.9997, 0.5414], ["Ga", 0.6661, 0.1671, 0.541], ["Ga", 0.8339, 0.5003, 0.5413], ["Ga", 0.001, 0.8347, 0.5416], ["Ga", 0.0012, 0.3346, 0.5406], ["N", 0.0, 0.5, 0.5277], ["N", 0.1667, 0.8333, 0.5277], ["N", 0.0, 0.0, 0.5277], ["N", 0.1667, 0.3333, 0.5277], ["N", 0.3333, 0.6667, 0.5277], ["N", 0.3333, 0.1667, 0.5277], ["N", 0.5, 0.5, 0.5277], ["N", 0.6667, 0.8333, 0.5277], ["N", 0.5, 0.0, 0.5277], ["N", 0.6667, 0.3333, 0.5277], ["N", 0.8333, 0.6667, 0.5277], ["N", 0.8333, 0.1667, 0.5277], ["Ga", 0.0, 0.5, 0.4861], ["Ga", 0.1667, 0.8333, 0.4861], ["Ga", 0.0, 0.0, 0.4861], ["Ga", 0.1667, 0.3333, 0.4861], ["Ga", 0.3333, 0.6667, 0.4861], ["Ga", 0.3333, 0.1667, 0.4861], ["Ga", 0.5, 0.5, 0.4861], ["Ga", 0.6667, 0.8333, 0.4861], ["Ga", 0.5, 0.0, 0.4861], ["Ga", 0.6667, 0.3333, 0.4861], ["Ga", 0.8333, 0.6667, 0.4861], ["Ga", 0.8333, 0.1667, 0.4861], ["N", 0.1667, 0.6667, 0.4725], ["N", 0.3333, 1.0, 0.4725], ["N", 0.1667, 0.1667, 0.4725], ["N", 0.3333, 0.5, 0.4725], ["N", 0.5, 0.8333, 0.4725], ["N", 0.5, 0.3333, 0.4725], ["N", 0.6667, 0.6667, 0.4725], ["N", 0.8333, 1.0, 0.4725], ["N", 0.6667, 0.1667, 0.4725], ["N", 0.8333, 0.5, 0.4725], ["N", 0.0, 0.8333, 0.4725], ["N", 1.0, 0.3333, 0.4725], ["Ga", 0.1667, 0.6667, 0.4309], ["Ga", 0.3333, 1.0, 0.4309], ["Ga", 0.1667, 0.1667, 0.4309], ["Ga", 0.3333, 0.5, 0.4309], ["Ga", 0.5, 0.8333, 0.4309], ["Ga", 0.5, 0.3333, 0.4309], ["Ga", 0.6667, 0.6667, 0.4309], ["Ga", 0.8333, 1.0, 0.4309], ["Ga", 0.6667, 0.1667, 0.4309], ["Ga", 0.8333, 0.5, 0.4309], ["Ga", 0.0, 0.8333, 0.4309], ["Ga", 1.0, 0.3333, 0.4309], ["N", 0.0, 0.5, 0.4173], ["N", 0.1667, 0.8333, 0.4173], ["N", 0.0, 0.0, 0.4173], ["N", 0.1667, 0.3333, 0.4173], ["N", 0.3333, 0.6667, 0.4173], ["N", 0.3333, 0.1667, 0.4173], ["N", 0.5, 0.5, 0.4173], ["N", 0.6667, 0.8333, 0.4173], ["N", 0.5, 0.0, 0.4173], ["N", 0.6667, 0.3333, 0.4173], ["N", 0.8333, 0.6667, 0.4173], ["N", 0.8333, 0.1667, 0.4173], ["Ga", 0.0, 0.5, 0.3757], ["Ga", 0.1667, 0.8333, 0.3757], ["Ga", 0.0, 0.0, 0.3757], ["Ga", 0.1667, 0.3333, 0.3757], ["Ga", 0.3333, 0.6667, 0.3757], ["Ga", 0.3333, 0.1667, 0.3757], ["Ga", 0.5, 0.5, 0.3757], ["Ga", 0.6667, 0.8333, 0.3757], ["Ga", 0.5, 0.0, 0.3757], ["Ga", 0.6667, 0.3333, 0.3757], ["Ga", 0.8333, 0.6667, 0.3757], ["Ga", 0.8333, 0.1667, 0.3757], ["N", 0.1667, 0.6667, 0.3621], ["N", 0.3333, 1.0, 0.3621], ["N", 0.1667, 0.1667, 0.3621], ["N", 0.3333, 0.5, 0.3621], ["N", 0.5, 0.8333, 0.3621], ["N", 0.5, 0.3333, 0.3621], ["N", 0.6667, 0.6667, 0.3621], ["N", 0.8333, 1.0, 0.3621], ["N", 0.6667, 0.1667, 0.3621], ["N", 0.8333, 0.5, 0.3621], ["N", 0.0, 0.8333, 0.3621], ["N", 1.0, 0.3333, 0.3621], ["H", 0.3333, 1.0, 0.3404], ["H", 0.1667, 0.1667, 0.3404], ["H", 0.3333, 0.5, 0.3404], ["H", 0.5, 0.8333, 0.3404], ["H", 0.6667, 0.6667, 0.3404], ["H", 0.6667, 0.1667, 0.3404], ["H", 0.8333, 0.5, 0.3404], ["H", 0.0, 0.8333, 0.3404], ["H", 1.0, 0.3333, 0.3404], ["Ga", 0.9987, 0.497, 0.0009], ["Ga", 0.1633, 0.8296, 0.0012], ["Ga", 0.9984, 0.9965, 0.002], ["Ga", 0.1698, 0.333, 0.9989], ["Ga", 0.3285, 0.6652, 0.9983], ["Ga", 0.3306, 0.1629, 0.0016], ["Ga", 0.5041, 0.5018, 0.0006], ["Ga", 0.6646, 0.8284, 0.0004], ["Ga", 0.4973, 0.998, 0.9992], ["Ga", 0.6676, 0.3313, 0.9997], ["Ga", 0.8356, 0.6667, 0.001], ["Ga", 0.833, 0.1637, 0.0006], ["N", 0.165, 0.6639, 0.0142], ["N", 0.3314, 0.9965, 0.014], ["N", 0.1651, 0.1656, 0.0139], ["N", 0.3353, 0.5021, 0.0127], ["N", 0.4971, 0.8308, 0.0125], ["N", 0.5001, 0.3314, 0.0133], ["N", 0.6685, 0.6658, 0.0145], ["N", 0.8302, 0.9961, 0.0143], ["N", 0.6649, 0.1628, 0.0132], ["N", 0.8328, 0.498, 0.0137], ["N", 0.9998, 0.8314, 0.0152], ["N", 0.0012, 0.3308, 0.0133], ["Ga", 0.167, 0.6663, 0.0553], ["Ga", 0.3333, 0.9993, 0.0553], ["Ga", 0.1664, 0.1669, 0.0553], ["Ga", 0.3336, 0.5007, 0.0546], ["Ga", 0.4993, 0.8328, 0.0545], ["Ga", 0.5006, 0.3334, 0.0551], ["Ga", 0.6671, 0.6669, 0.0555], ["Ga", 0.8327, 0.9993, 0.0554], ["Ga", 0.6663, 0.1659, 0.0549], ["Ga", 0.8334, 0.4998, 0.0552], ["Ga", 0.0, 0.8329, 0.0559], ["Ga", 0.0005, 0.3329, 0.0549], ["N", 0.0, 0.5, 0.0688], ["N", 0.1667, 0.8333, 0.0688], ["N", 0.0, 0.0, 0.0688], ["N", 0.1667, 0.3333, 0.0688], ["N", 0.3333, 0.6667, 0.0688], ["N", 0.3333, 0.1667, 0.0688], ["N", 0.5, 0.5, 0.0688], ["N", 0.6667, 0.8333, 0.0688], ["N", 0.5, 0.0, 0.0688], ["N", 0.6667, 0.3333, 0.0688], ["N", 0.8333, 0.6667, 0.0688], ["N", 0.8333, 0.1667, 0.0688], ["Ga", 0.0, 0.5, 0.1104], ["Ga", 0.1667, 0.8333, 0.1104], ["Ga", 0.0, 0.0, 0.1104], ["Ga", 0.1667, 0.3333, 0.1104], ["Ga", 0.3333, 0.6667, 0.1104], ["Ga", 0.3333, 0.1667, 0.1104], ["Ga", 0.5, 0.5, 0.1104], ["Ga", 0.6667, 0.8333, 0.1104], ["Ga", 0.5, 0.0, 0.1104], ["Ga", 0.6667, 0.3333, 0.1104], ["Ga", 0.8333, 0.6667, 0.1104], ["Ga", 0.8333, 0.1667, 0.1104], ["N", 0.1667, 0.6667, 0.1241], ["N", 0.3333, 1.0, 0.1241], ["N", 0.1667, 0.1667, 0.1241], ["N", 0.3333, 0.5, 0.1241], ["N", 0.5, 0.8333, 0.1241], ["N", 0.5, 0.3333, 0.1241], ["N", 0.6667, 0.6667, 0.1241], ["N", 0.8333, 1.0, 0.1241], ["N", 0.6667, 0.1667, 0.1241], ["N", 0.8333, 0.5, 0.1241], ["N", 0.0, 0.8333, 0.1241], ["N", 1.0, 0.3333, 0.1241], ["Ga", 0.1667, 0.6667, 0.1657], ["Ga", 0.3333, 1.0, 0.1657], ["Ga", 0.1667, 0.1667, 0.1657], ["Ga", 0.3333, 0.5, 0.1657], ["Ga", 0.5, 0.8333, 0.1657], ["Ga", 0.5, 0.3333, 0.1657], ["Ga", 0.6667, 0.6667, 0.1657], ["Ga", 0.8333, 1.0, 0.1657], ["Ga", 0.6667, 0.1667, 0.1657], ["Ga", 0.8333, 0.5, 0.1657], ["Ga", 0.0, 0.8333, 0.1657], ["Ga", 1.0, 0.3333, 0.1657], ["N", 0.0, 0.5, 0.1793], ["N", 0.1667, 0.8333, 0.1793], ["N", 0.0, 0.0, 0.1793], ["N", 0.1667, 0.3333, 0.1793], ["N", 0.3333, 0.6667, 0.1793], ["N", 0.3333, 0.1667, 0.1793], ["N", 0.5, 0.5, 0.1793], ["N", 0.6667, 0.8333, 0.1793], ["N", 0.5, 0.0, 0.1793], ["N", 0.6667, 0.3333, 0.1793], ["N", 0.8333, 0.6667, 0.1793], ["N", 0.8333, 0.1667, 0.1793], ["Ga", 0.0, 0.5, 0.2209], ["Ga", 0.1667, 0.8333, 0.2209], ["Ga", 0.0, 0.0, 0.2209], ["Ga", 0.1667, 0.3333, 0.2209], ["Ga", 0.3333, 0.6667, 0.2209], ["Ga", 0.3333, 0.1667, 0.2209], ["Ga", 0.5, 0.5, 0.2209], ["Ga", 0.6667, 0.8333, 0.2209], ["Ga", 0.5, 0.0, 0.2209], ["Ga", 0.6667, 0.3333, 0.2209], ["Ga", 0.8333, 0.6667, 0.2209], ["Ga", 0.8333, 0.1667, 0.2209], ["N", 0.1667, 0.6667, 0.2345], ["N", 0.3333, 1.0, 0.2345], ["N", 0.1667, 0.1667, 0.2345], ["N", 0.3333, 0.5, 0.2345], ["N", 0.5, 0.8333, 0.2345], ["N", 0.5, 0.3333, 0.2345], ["N", 0.6667, 0.6667, 0.2345], ["N", 0.8333, 1.0, 0.2345], ["N", 0.6667, 0.1667, 0.2345], ["N", 0.8333, 0.5, 0.2345], ["N", 0.0, 0.8333, 0.2345], ["N", 1.0, 0.3333, 0.2345], ["H", 0.3333, 1.0, 0.2562], ["H", 0.1667, 0.1667, 0.2562], ["H", 0.3333, 0.5, 0.2562], ["H", 0.5, 0.8333, 0.2562], ["H", 0.6667, 0.6667, 0.2562], ["H", 0.6667, 0.1667, 0.2562], ["H", 0.8333, 0.5, 0.2562], ["H", 0.0, 0.8333, 0.2562], ["H", 1.0, 0.3333, 0.2562], ["Y", 0.5173, 0.6976, 0.6692], ["O", 0.0435, 0.3619, 0.6815], ["O", 0.0829, 0.3605, 0.7898], ["O", 0.9172, 0.3727, 0.8291], ["Y", 0.3481, 0.9914, 0.6608], ["O", 0.8594, 0.5903, 0.8564], ["O", 0.0521, 0.1372, 0.6929], ["O", 0.9622, 0.1011, 0.9177], ["O", 0.7697, 0.9983, 0.8358], ["O", 0.6799, 0.4928, 0.917], ["O", 0.3286, 0.155, 0.9621], ["Ti", 0.8567, 0.8408, 0.655], ["O", 0.3048, 0.5167, 0.6849], ["O", 0.1383, 0.8125, 0.962], ["Ti", 0.006, 0.8468, 0.9383], ["O", 0.841, 0.8158, 0.919], ["Ti", 0.5452, 0.7246, 0.7591], ["O", 0.9836, 0.8066, 0.6782], ["Ti", 0.004, 0.6675, 0.6572], ["O", 0.4721, 0.9918, 0.9596], ["O", 0.2668, 0.9986, 0.8616], ["O", 0.181, 0.1837, 0.835], ["O", 0.016, 0.4967, 0.9615], ["Ti", 0.7373, 0.1855, 0.744], ["O", 0.0787, 0.498, 0.7397], ["Ti", 0.6845, 0.3319, 0.9242], ["O", 0.4756, 0.7134, 0.8344], ["O", 0.6978, 0.6992, 0.7502], ["O", 0.7964, 0.296, 0.7134], ["O", 0.6924, 0.3258, 0.9613], ["Ti", 0.2048, 0.3313, 0.7003], ["O", 0.1855, 0.4809, 0.8531], ["Ti", 0.1657, 0.0015, 0.8323], ["O", 0.8625, 0.4791, 0.6729], ["Y", 0.4869, 0.8049, 0.9282], ["Ti", 0.8801, 0.0136, 0.7102], ["O", 0.8348, 0.34, 0.9062], ["O", 0.8631, 0.2121, 0.6321], ["O", 0.9752, 0.009, 0.7917], ["Ti", 0.6629, 0.8244, 0.8219], ["O", 0.0473, 0.5361, 0.6343], ["O", 0.4964, 0.5312, 0.6356], ["O", 0.5405, 0.0742, 0.7385], ["Ti", 0.6896, 0.6389, 0.937], ["O", 0.3064, 0.68, 0.9587], ["O", 0.3347, 0.658, 0.6372], ["Ti", 0.2039, 0.3213, 0.8646], ["O", 0.0417, 0.8061, 0.8201], ["O", 0.8138, 0.0744, 0.7397], ["O", 0.6053, 0.5596, 0.6917], ["Ti", 0.4068, 0.8961, 0.723], ["O", 0.4, 0.7031, 0.8842], ["Ti", 0.1351, 0.6448, 0.9399], ["O", 0.5317, 0.5113, 0.9615], ["O", 0.7059, 0.7502, 0.8594], ["Y", 0.9768, 0.4945, 0.8721], ["O", 0.0381, 0.7164, 0.9125], ["Y", 0.0716, 0.8113, 0.7209], ["Y", 0.7085, 0.2238, 0.6634], ["Ti", 0.6926, 0.5619, 0.7243], ["O", 0.8134, 0.3035, 0.774], ["O", 0.21, 0.3323, 0.7385], ["O", 0.9728, 0.0168, 0.638], ["O", 0.1761, 0.7198, 0.8629], ["Y", 0.3651, 0.3404, 0.935], ["O", 0.8151, 0.0992, 0.6803], ["Ti", 0.8786, 0.7423, 0.8414], ["O", 0.339, 0.1652, 0.6368], ["O", 0.3761, 0.5831, 0.77], ["O", 0.1551, 0.3444, 0.6357], ["O", 0.3298, 0.8767, 0.9127], ["Ti", 0.9485, 0.4821, 0.7059], ["O", 0.9493, 0.9247, 0.7342], ["Ti", 0.5215, 0.6308, 0.8733], ["O", 0.1721, 0.9826, 0.9185], ["Y", 0.0259, 0.3163, 0.9304], ["O", 0.3345, 0.2861, 0.6939], ["O", 0.1241, 0.5323, 0.9111], ["O", 0.1598, 0.8184, 0.6364], ["O", 0.7713, 0.8506, 0.6886], ["O", 0.6943, 0.9577, 0.9128], ["Ti", 0.2999, 0.6657, 0.8518], ["O", 0.4299, 0.8677, 0.6866], ["Ti", 0.1615, 0.8048, 0.7867], ["O", 0.5343, 0.0354, 0.6367], ["O", 0.6617, 0.8195, 0.9608], ["Ti", 0.1805, 0.5043, 0.6541], ["O", 0.6254, 0.8606, 0.7858], ["O", 0.1192, 0.6258, 0.7991], ["O", 0.5478, 0.6398, 0.9128], ["Ti", 0.1952, 0.4625, 0.7592], ["O", 0.2662, 0.983, 0.8015], ["Y", 0.8561, 0.985, 0.8796], ["O", 0.0032, 0.7792, 0.7675], ["O", 0.8415, 0.6768, 0.9616], ["Ti", 0.9693, 0.1844, 0.6583], ["Ti", 0.969, 0.44, 0.7952], ["O", 0.2518, 0.8145, 0.7514], ["O", 0.287, 0.9777, 0.7088], ["Ti", 0.8891, 0.8546, 0.7719], ["Y", 0.9717, 0.1728, 0.8182], ["O", 0.7752, 0.751, 0.8074], ["O", 0.8771, 0.5862, 0.724], ["O", 0.217, 0.3186, 0.9023], ["O", 0.66, 0.347, 0.6342], ["O", 0.5887, 0.3996, 0.7402], ["Y", 0.4299, 0.1999, 0.7233], ["O", 0.9933, 0.9117, 0.8608], ["O", 0.4874, 0.1965, 0.9178], ["O", 0.5222, 0.2, 0.6842], ["O", 0.9763, 0.9652, 0.9632], ["O", 0.1039, 0.6552, 0.689], ["Ti", 0.1902, 0.8628, 0.8898], ["Ti", 0.824, 0.9913, 0.942], ["O", 0.5018, 0.7936, 0.73], ["O", 0.0064, 0.2172, 0.8643], ["O", 0.1947, 0.3389, 0.9601], ["O", 0.4163, 0.4554, 0.8636], ["Y", 0.499, 0.3647, 0.6584], ["Ti", 0.3647, 0.041, 0.9377], ["O", 0.8493, 0.1489, 0.9616], ["O", 0.8574, 0.6887, 0.6349], ["O", 0.6913, 0.8161, 0.6364]]}, "structure_after_r2scan": {"lattice_angstrom": [[9.567, 5.524, 0.0], [-9.567, 5.524, 0.0], [0.0, 0.0, 47.033]], "sites_fractional": [["Ga", 0.0033, 0.5048, 0.5953], ["Ga", 0.1651, 0.8344, 0.5968], ["Ga", 0.9978, 0.0066, 0.5971], ["Ga", 0.1671, 0.3373, 0.5949], ["Ga", 0.3335, 0.6708, 0.5967], ["Ga", 0.3319, 0.167, 0.5974], ["Ga", 0.4985, 0.5078, 0.5964], ["Ga", 0.6674, 0.8344, 0.5967], ["Ga", 0.5044, 0.0074, 0.5986], ["Ga", 0.663, 0.3379, 0.5961], ["Ga", 0.8318, 0.6694, 0.5953], ["Ga", 0.8333, 0.1746, 0.5937], ["N", 0.1691, 0.672, 0.5822], ["N", 0.3336, 0.0005, 0.5837], ["N", 0.1648, 0.1687, 0.5834], ["N", 0.3314, 0.5043, 0.5822], ["N", 0.5017, 0.8377, 0.5842], ["N", 0.4953, 0.3377, 0.5828], ["N", 0.6671, 0.6694, 0.582], ["N", 0.8316, 0.0042, 0.5829], ["N", 0.6655, 0.1721, 0.5822], ["N", 0.8352, 0.5039, 0.5831], ["N", 0.0002, 0.8405, 0.5834], ["N", 0.0024, 0.3395, 0.5814], ["Ga", 0.1676, 0.6677, 0.5412], ["Ga", 0.3338, 1.0, 0.5421], ["Ga", 0.1667, 0.1666, 0.5416], ["Ga", 0.3334, 0.5008, 0.5412], ["Ga", 0.5002, 0.8343, 0.5422], ["Ga", 0.499, 0.3339, 0.5417], ["Ga", 0.6664, 0.6667, 0.5411], ["Ga", 0.8331, 0.9999, 0.5413], ["Ga", 0.6655, 0.1669, 0.5412], ["Ga", 0.8335, 0.5001, 0.5414], ["Ga", 0.0006, 0.8347, 0.5417], ["Ga", 0.0008, 0.3346, 0.5406], ["N", 0.0, 0.5, 0.5277], ["N", 0.1667, 0.8333, 0.5277], ["N", 0.0, 0.0, 0.5277], ["N", 0.1667, 0.3333, 0.5277], ["N", 0.3333, 0.6667, 0.5277], ["N", 0.3333, 0.1667, 0.5277], ["N", 0.5, 0.5, 0.5277], ["N", 0.6667, 0.8333, 0.5277], ["N", 0.5, 0.0, 0.5277], ["N", 0.6667, 0.3333, 0.5277], ["N", 0.8333, 0.6667, 0.5277], ["N", 0.8333, 0.1667, 0.5277], ["Ga", 0.0, 0.5, 0.4861], ["Ga", 0.1667, 0.8333, 0.4861], ["Ga", 0.0, 0.0, 0.4861], ["Ga", 0.1667, 0.3333, 0.4861], ["Ga", 0.3333, 0.6667, 0.4861], ["Ga", 0.3333, 0.1667, 0.4861], ["Ga", 0.5, 0.5, 0.4861], ["Ga", 0.6667, 0.8333, 0.4861], ["Ga", 0.5, 0.0, 0.4861], ["Ga", 0.6667, 0.3333, 0.4861], ["Ga", 0.8333, 0.6667, 0.4861], ["Ga", 0.8333, 0.1667, 0.4861], ["N", 0.1667, 0.6667, 0.4725], ["N", 0.3333, 1.0, 0.4725], ["N", 0.1667, 0.1667, 0.4725], ["N", 0.3333, 0.5, 0.4725], ["N", 0.5, 0.8333, 0.4725], ["N", 0.5, 0.3333, 0.4725], ["N", 0.6667, 0.6667, 0.4725], ["N", 0.8333, 1.0, 0.4725], ["N", 0.6667, 0.1667, 0.4725], ["N", 0.8333, 0.5, 0.4725], ["N", 0.0, 0.8333, 0.4725], ["N", 1.0, 0.3333, 0.4725], ["Ga", 0.1667, 0.6667, 0.4309], ["Ga", 0.3333, 1.0, 0.4309], ["Ga", 0.1667, 0.1667, 0.4309], ["Ga", 0.3333, 0.5, 0.4309], ["Ga", 0.5, 0.8333, 0.4309], ["Ga", 0.5, 0.3333, 0.4309], ["Ga", 0.6667, 0.6667, 0.4309], ["Ga", 0.8333, 1.0, 0.4309], ["Ga", 0.6667, 0.1667, 0.4309], ["Ga", 0.8333, 0.5, 0.4309], ["Ga", 0.0, 0.8333, 0.4309], ["Ga", 1.0, 0.3333, 0.4309], ["N", 0.0, 0.5, 0.4173], ["N", 0.1667, 0.8333, 0.4173], ["N", 0.0, 0.0, 0.4173], ["N", 0.1667, 0.3333, 0.4173], ["N", 0.3333, 0.6667, 0.4173], ["N", 0.3333, 0.1667, 0.4173], ["N", 0.5, 0.5, 0.4173], ["N", 0.6667, 0.8333, 0.4173], ["N", 0.5, 0.0, 0.4173], ["N", 0.6667, 0.3333, 0.4173], ["N", 0.8333, 0.6667, 0.4173], ["N", 0.8333, 0.1667, 0.4173], ["Ga", 0.0, 0.5, 0.3757], ["Ga", 0.1667, 0.8333, 0.3757], ["Ga", 0.0, 0.0, 0.3757], ["Ga", 0.1667, 0.3333, 0.3757], ["Ga", 0.3333, 0.6667, 0.3757], ["Ga", 0.3333, 0.1667, 0.3757], ["Ga", 0.5, 0.5, 0.3757], ["Ga", 0.6667, 0.8333, 0.3757], ["Ga", 0.5, 0.0, 0.3757], ["Ga", 0.6667, 0.3333, 0.3757], ["Ga", 0.8333, 0.6667, 0.3757], ["Ga", 0.8333, 0.1667, 0.3757], ["N", 0.1667, 0.6667, 0.3621], ["N", 0.3333, 1.0, 0.3621], ["N", 0.1667, 0.1667, 0.3621], ["N", 0.3333, 0.5, 0.3621], ["N", 0.5, 0.8333, 0.3621], ["N", 0.5, 0.3333, 0.3621], ["N", 0.6667, 0.6667, 0.3621], ["N", 0.8333, 1.0, 0.3621], ["N", 0.6667, 0.1667, 0.3621], ["N", 0.8333, 0.5, 0.3621], ["N", 0.0, 0.8333, 0.3621], ["N", 1.0, 0.3333, 0.3621], ["H", 0.3333, 1.0, 0.3404], ["H", 0.1667, 0.1667, 0.3404], ["H", 0.3333, 0.5, 0.3404], ["H", 0.5, 0.8333, 0.3404], ["H", 0.6667, 0.6667, 0.3404], ["H", 0.6667, 0.1667, 0.3404], ["H", 0.8333, 0.5, 0.3404], ["H", 0.0, 0.8333, 0.3404], ["H", 1.0, 0.3333, 0.3404], ["Ga", 0.9995, 0.4951, 0.0006], ["Ga", 0.1639, 0.8273, 0.0013], ["Ga", 0.9995, 0.9945, 0.0022], ["Ga", 0.1711, 0.3314, 0.999], ["Ga", 0.3291, 0.6634, 0.9983], ["Ga", 0.3314, 0.1606, 0.0014], ["Ga", 0.5052, 0.5001, 0.001], ["Ga", 0.6653, 0.8271, 0.0009], ["Ga", 0.4979, 0.996, 0.999], ["Ga", 0.6683, 0.3295, 0.9997], ["Ga", 0.8363, 0.6647, 0.0013], ["Ga", 0.8342, 0.1622, 0.0006], ["N", 0.1656, 0.6618, 0.0141], ["N", 0.3324, 0.9945, 0.0139], ["N", 0.1663, 0.1637, 0.0139], ["N", 0.3365, 0.5009, 0.0128], ["N", 0.4975, 0.8292, 0.0126], ["N", 0.5007, 0.3292, 0.0134], ["N", 0.6698, 0.6645, 0.0147], ["N", 0.8316, 0.995, 0.0144], ["N", 0.6658, 0.1611, 0.0131], ["N", 0.8336, 0.4959, 0.0137], ["N", 0.0007, 0.8294, 0.0153], ["N", 0.0023, 0.3294, 0.0133], ["Ga", 0.1669, 0.6661, 0.0553], ["Ga", 0.3334, 0.9991, 0.0553], ["Ga", 0.1666, 0.1668, 0.0553], ["Ga", 0.3336, 0.5007, 0.0546], ["Ga", 0.4991, 0.8327, 0.0546], ["Ga", 0.5005, 0.333, 0.0551], ["Ga", 0.6673, 0.6667, 0.0557], ["Ga", 0.8329, 0.9993, 0.0555], ["Ga", 0.6663, 0.1656, 0.0548], ["Ga", 0.8335, 0.4995, 0.0552], ["Ga", 0.0001, 0.8327, 0.056], ["Ga", 0.0007, 0.3329, 0.0549], ["N", 0.0, 0.5, 0.0688], ["N", 0.1667, 0.8333, 0.0688], ["N", 0.0, 0.0, 0.0688], ["N", 0.1667, 0.3333, 0.0688], ["N", 0.3333, 0.6667, 0.0688], ["N", 0.3333, 0.1667, 0.0688], ["N", 0.5, 0.5, 0.0688], ["N", 0.6667, 0.8333, 0.0688], ["N", 0.5, 0.0, 0.0688], ["N", 0.6667, 0.3333, 0.0688], ["N", 0.8333, 0.6667, 0.0688], ["N", 0.8333, 0.1667, 0.0688], ["Ga", 0.0, 0.5, 0.1104], ["Ga", 0.1667, 0.8333, 0.1104], ["Ga", 0.0, 0.0, 0.1104], ["Ga", 0.1667, 0.3333, 0.1104], ["Ga", 0.3333, 0.6667, 0.1104], ["Ga", 0.3333, 0.1667, 0.1104], ["Ga", 0.5, 0.5, 0.1104], ["Ga", 0.6667, 0.8333, 0.1104], ["Ga", 0.5, 0.0, 0.1104], ["Ga", 0.6667, 0.3333, 0.1104], ["Ga", 0.8333, 0.6667, 0.1104], ["Ga", 0.8333, 0.1667, 0.1104], ["N", 0.1667, 0.6667, 0.1241], ["N", 0.3333, 1.0, 0.1241], ["N", 0.1667, 0.1667, 0.1241], ["N", 0.3333, 0.5, 0.1241], ["N", 0.5, 0.8333, 0.1241], ["N", 0.5, 0.3333, 0.1241], ["N", 0.6667, 0.6667, 0.1241], ["N", 0.8333, 1.0, 0.1241], ["N", 0.6667, 0.1667, 0.1241], ["N", 0.8333, 0.5, 0.1241], ["N", 0.0, 0.8333, 0.1241], ["N", 1.0, 0.3333, 0.1241], ["Ga", 0.1667, 0.6667, 0.1657], ["Ga", 0.3333, 1.0, 0.1657], ["Ga", 0.1667, 0.1667, 0.1657], ["Ga", 0.3333, 0.5, 0.1657], ["Ga", 0.5, 0.8333, 0.1657], ["Ga", 0.5, 0.3333, 0.1657], ["Ga", 0.6667, 0.6667, 0.1657], ["Ga", 0.8333, 1.0, 0.1657], ["Ga", 0.6667, 0.1667, 0.1657], ["Ga", 0.8333, 0.5, 0.1657], ["Ga", 0.0, 0.8333, 0.1657], ["Ga", 1.0, 0.3333, 0.1657], ["N", 0.0, 0.5, 0.1793], ["N", 0.1667, 0.8333, 0.1793], ["N", 0.0, 0.0, 0.1793], ["N", 0.1667, 0.3333, 0.1793], ["N", 0.3333, 0.6667, 0.1793], ["N", 0.3333, 0.1667, 0.1793], ["N", 0.5, 0.5, 0.1793], ["N", 0.6667, 0.8333, 0.1793], ["N", 0.5, 0.0, 0.1793], ["N", 0.6667, 0.3333, 0.1793], ["N", 0.8333, 0.6667, 0.1793], ["N", 0.8333, 0.1667, 0.1793], ["Ga", 0.0, 0.5, 0.2209], ["Ga", 0.1667, 0.8333, 0.2209], ["Ga", 0.0, 0.0, 0.2209], ["Ga", 0.1667, 0.3333, 0.2209], ["Ga", 0.3333, 0.6667, 0.2209], ["Ga", 0.3333, 0.1667, 0.2209], ["Ga", 0.5, 0.5, 0.2209], ["Ga", 0.6667, 0.8333, 0.2209], ["Ga", 0.5, 0.0, 0.2209], ["Ga", 0.6667, 0.3333, 0.2209], ["Ga", 0.8333, 0.6667, 0.2209], ["Ga", 0.8333, 0.1667, 0.2209], ["N", 0.1667, 0.6667, 0.2345], ["N", 0.3333, 1.0, 0.2345], ["N", 0.1667, 0.1667, 0.2345], ["N", 0.3333, 0.5, 0.2345], ["N", 0.5, 0.8333, 0.2345], ["N", 0.5, 0.3333, 0.2345], ["N", 0.6667, 0.6667, 0.2345], ["N", 0.8333, 1.0, 0.2345], ["N", 0.6667, 0.1667, 0.2345], ["N", 0.8333, 0.5, 0.2345], ["N", 0.0, 0.8333, 0.2345], ["N", 1.0, 0.3333, 0.2345], ["H", 0.3333, 1.0, 0.2562], ["H", 0.1667, 0.1667, 0.2562], ["H", 0.3333, 0.5, 0.2562], ["H", 0.5, 0.8333, 0.2562], ["H", 0.6667, 0.6667, 0.2562], ["H", 0.6667, 0.1667, 0.2562], ["H", 0.8333, 0.5, 0.2562], ["H", 0.0, 0.8333, 0.2562], ["H", 1.0, 0.3333, 0.2562], ["Y", 0.5089, 0.6859, 0.6673], ["O", 0.032, 0.3575, 0.6797], ["O", 0.0498, 0.339, 0.7867], ["O", 0.8988, 0.3443, 0.8292], ["Y", 0.3328, 0.9866, 0.6615], ["O", 0.8584, 0.5682, 0.8568], ["O", 0.0279, 0.1341, 0.6952], ["O", 0.9669, 0.0925, 0.9188], ["O", 0.7768, 0.9889, 0.8388], ["O", 0.6786, 0.4855, 0.9168], ["O", 0.3303, 0.1491, 0.9621], ["Ti", 0.8464, 0.8415, 0.6549], ["O", 0.2919, 0.5145, 0.6845], ["O", 0.1406, 0.8083, 0.9622], ["Ti", 0.0079, 0.8394, 0.9388], ["O", 0.8411, 0.8077, 0.9199], ["Ti", 0.5239, 0.7163, 0.7617], ["O", 0.9702, 0.8087, 0.6781], ["Ti", 0.9938, 0.6681, 0.6574], ["O", 0.4727, 0.9846, 0.9593], ["O", 0.2722, 0.988, 0.8609], ["O", 0.1661, 0.169, 0.8382], ["O", 0.0163, 0.4911, 0.9613], ["Ti", 0.7082, 0.1865, 0.7422], ["O", 0.0715, 0.4811, 0.7347], ["Ti", 0.6841, 0.325, 0.9241], ["O", 0.4818, 0.7117, 0.8362], ["O", 0.6576, 0.6724, 0.7496], ["O", 0.7784, 0.2948, 0.7114], ["O", 0.6904, 0.3209, 0.9613], ["Ti", 0.1866, 0.3319, 0.7011], ["O", 0.1878, 0.4734, 0.8513], ["Ti", 0.1611, 0.9888, 0.8334], ["O", 0.8545, 0.4814, 0.6717], ["Y", 0.4899, 0.8042, 0.9292], ["Ti", 0.8508, 0.0094, 0.7099], ["O", 0.8331, 0.33, 0.9068], ["O", 0.8526, 0.2134, 0.6321], ["O", 0.9552, 0.0074, 0.7925], ["Ti", 0.6703, 0.8147, 0.8248], ["O", 0.0416, 0.5368, 0.6344], ["O", 0.4898, 0.5269, 0.6348], ["O", 0.5129, 0.0754, 0.7383], ["Ti", 0.6908, 0.6306, 0.9376], ["O", 0.3074, 0.6739, 0.9587], ["O", 0.3285, 0.6534, 0.6364], ["Ti", 0.2023, 0.3139, 0.8661], ["O", 0.0379, 0.7938, 0.8223], ["O", 0.7801, 0.0717, 0.7383], ["O", 0.5849, 0.545, 0.6911], ["Ti", 0.3806, 0.8923, 0.7243], ["O", 0.3982, 0.6919, 0.8863], ["Ti", 0.1356, 0.6372, 0.9394], ["O", 0.5348, 0.5055, 0.9622], ["O", 0.7086, 0.7389, 0.8618], ["Y", 0.9743, 0.4671, 0.8709], ["O", 0.0394, 0.7111, 0.9134], ["Y", 0.0455, 0.8114, 0.7218], ["Y", 0.6909, 0.2179, 0.6632], ["Ti", 0.6699, 0.5476, 0.7241], ["O", 0.7822, 0.3042, 0.7725], ["O", 0.2178, 0.3374, 0.7394], ["O", 0.9647, 0.0173, 0.6378], ["O", 0.1752, 0.708, 0.8634], ["Y", 0.368, 0.3349, 0.9358], ["O", 0.7961, 0.0922, 0.6787], ["Ti", 0.8772, 0.7245, 0.8443], ["O", 0.3251, 0.1566, 0.6359], ["O", 0.3509, 0.5839, 0.7736], ["O", 0.1471, 0.3403, 0.6347], ["O", 0.3306, 0.8719, 0.9122], ["Ti", 0.9337, 0.4839, 0.7057], ["O", 0.912, 0.9162, 0.7353], ["Ti", 0.5224, 0.6229, 0.8753], ["O", 0.1737, 0.9772, 0.9185], ["Y", 0.0278, 0.3083, 0.9305], ["O", 0.306, 0.2774, 0.6916], ["O", 0.1229, 0.5229, 0.9108], ["O", 0.1507, 0.816, 0.6363], ["O", 0.7506, 0.8432, 0.6881], ["O", 0.6987, 0.9506, 0.9131], ["Ti", 0.3025, 0.6586, 0.8536], ["O", 0.4078, 0.8613, 0.6889], ["Ti", 0.1289, 0.7919, 0.7859], ["O", 0.5198, 0.0293, 0.6372], ["O", 0.663, 0.817, 0.9615], ["Ti", 0.1721, 0.4992, 0.653], ["O", 0.6541, 0.8506, 0.7864], ["O", 0.0712, 0.6007, 0.7943], ["O", 0.5467, 0.6324, 0.9145], ["Ti", 0.1771, 0.454, 0.7591], ["O", 0.2441, 0.9754, 0.8004], ["Y", 0.8628, 0.9746, 0.8816], ["O", 0.978, 0.7832, 0.7686], ["O", 0.8432, 0.6701, 0.962], ["Ti", 0.9564, 0.1821, 0.6582], ["Ti", 0.9359, 0.4166, 0.7947], ["O", 0.2195, 0.8032, 0.7511], ["O", 0.2618, 0.9738, 0.7093], ["Ti", 0.8554, 0.8563, 0.7731], ["Y", 0.968, 0.1742, 0.821], ["O", 0.7776, 0.7374, 0.8108], ["O", 0.8593, 0.5819, 0.7243], ["O", 0.2192, 0.3103, 0.9036], ["O", 0.6447, 0.3414, 0.6341], ["O", 0.5729, 0.383, 0.7391], ["Y", 0.3989, 0.1947, 0.7228], ["O", 0.9982, 0.8917, 0.8649], ["O", 0.488, 0.1893, 0.9174], ["O", 0.5004, 0.1935, 0.6841], ["O", 0.9778, 0.9589, 0.9637], ["O", 0.0863, 0.6605, 0.6906], ["Ti", 0.1876, 0.8564, 0.8895], ["Ti", 0.8262, 0.985, 0.9431], ["O", 0.4852, 0.8048, 0.7361], ["O", 0.0055, 0.2279, 0.8679], ["O", 0.1973, 0.3347, 0.9605], ["O", 0.4163, 0.4497, 0.8649], ["Y", 0.4783, 0.3537, 0.6578], ["Ti", 0.3647, 0.0343, 0.9372], ["O", 0.8523, 0.1448, 0.9618], ["O", 0.8494, 0.6904, 0.6347], ["O", 0.6822, 0.8147, 0.6354]]}, "definitions": "The barrier for holes is the channel's valence edge less the insulator's, and that for electrons is the insulator's conduction edge less the channel's. By our own rule, the glass's valence edge passes over one filled level for every 20 anions, which in oxides usually puts it 0.2 to 0.7 eV under the highest, and with nitrogen can put it further. Its conduction edge passes over up to as many empty levels that are spread over fewer than ten atoms.", "run_times": ["r²SCAN and HSE06 on the channel's crystal (4 atoms): 11 s on 16 vCPUs (Intel Xeon).", "melt, quench and vibrations of the glass with PET-MAD, 6 runs (97 atoms): 1,514 to 4,468 s each on 4 vCPUs (AMD EPYC).", "r²SCAN relaxation of the glass in the DFT code, 6 runs (97 atoms): 209 to 408 s each on 16 vCPUs (AMD EPYC).", "levels of the glass in the DFT code, once with HSE06 and twice with dielectric-dependent PBE0, 6 runs (97 atoms): 216 to 552 s each on 16 vCPUs (AMD EPYC, Intel Xeon).", "melt and quench of the insulator on the channel with PET-MAD, 10 runs (291 atoms): 898 to 1,803 s each on 16 vCPUs (AMD EPYC, Intel Xeon).", "r²SCAN relaxation of the stack in the DFT code, 10 runs (381 atoms): 363 to 919 s each on 16 vCPUs (AMD EPYC, Intel Xeon)."]}